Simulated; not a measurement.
{"formula": "Ge5Se4S", "space_group": "C2/m", "property": "orbital make-up of the electronic states", "method": {"name": "r²SCAN, with Löwdin's projections of the states", "program": "our DFT code", "known_error": "In our tests on 61 crystals, our DFT code and VASP agreed within 0.05 eV on a centre and 1 point on a share nine times in ten, but another choice of orbitals often changes a share by 10 to 60% of itself, and typically moves a centre by 0.1 eV, or by 0.3 for an early metal's d and 0.7 for a metal's p."}, "notes": ["Our DFT code projects the states on free atoms' orbitals, made orthogonal by Löwdin's method, and our own script averages over energy, so counts and shares are approximate.", "A shell's centre is the mean energy of the middle 80% of its filled states, over all its element's atoms, and its marks are the means around their 10% and 90% points. Its count includes its share of the bonds, so a formally empty shell has one too.", "Energies are from the Fermi level, and states are counted down to −17 eV. A shell may have gaps between its marks, so its centre is a mean and needn't be a level. Weight in a distant band can pull a mark far out, and the centre too.", "Densities of states are of both spins, and are converged to about 5%, except beside narrow peaks and in dips. Those at the Fermi level are averaged over about 0.1 eV, so beside a steep edge they take in its tail.", "The rest of the states lies in shells that aren't named, such as most elements' outer s, or in no orbital, as between the atoms.", "These states are calculated without spin–orbit coupling, which would split Se 4p."], "caution": "The crystal's structure or ground state is in some doubt; see the notes after the results.", "structure": {"cell": {"a": 13.07, "b": 3.947, "c": 9.663, "beta": 119.5}, "sites": [["Ge", "2a", 0, 0, 0], ["Ge", "4i", 0.1965, 0, 0.7944], ["Ge", "4i", 0.4025, 0, 0.5953], ["Se", "4i", 0.1983, 0, 0.3027], ["Se", "4i", 0.3979, 0, 0.0983], ["S", "2c", 0, 0, 0.5]], "relaxed_in": "r²SCAN", "starting_structure": "a calculated one from the Alexandria database"}, "values": {"filled_shells": {"Ge 4s": {"electrons_per_atom": 1.9, "centre_eV": -7.77, "lower_mark_eV": -11.3, "upper_mark_eV": -1.7}, "Ge 4p": {"electrons_per_atom": 1.9, "centre_eV": null, "lower_mark_eV": null, "upper_mark_eV": -2.0}, "Se 4p": {"electrons_per_atom": 4.3, "centre_eV": -4.0, "lower_mark_eV": -8.1, "upper_mark_eV": -1.6}, "S 3p": {"electrons_per_atom": 4.5, "centre_eV": -4.19, "lower_mark_eV": -8.0, "upper_mark_eV": -1.8}}, "states_at_the_fermi_level_per_eV_per_atom": 0.001, "mean_states_per_eV_per_atom_in_ranges_from_the_fermi_level": {"−1.5 to 0 eV": 0.22, "−0.3 to 0 eV": 0.002, "0 to 0.3 eV": 0.035, "0 to 1.5 eV": 0.46}, "shares_at_the_fermi_level_percent": {"Ge 4p": 62, "Se 4p": 9, "Ge 4s": 6, "S 3p": 2, "the rest": 21}, "states_at_the_fermi_level_per_eV_per_atom_of_its_element": {"Ge 4s": 0.0, "Ge 4p": 0.001, "Se 4p": 0.0, "S 3p": 0.0}}, "ground_state": {"method": "r²SCAN", "program": "our DFT code", "energy_above_hull_meV_per_atom": 120, "magnetic_order": "none"}, "notes_on_the_results": {"notes": ["Part of Ge 4p lies far down, among the s bands, which pull its lower mark down to −13.7 eV, and can pull its centre too, which comes out at −5.24 eV, so neither is given as a value.", "Within 1.5 eV of the Fermi level the density of states, per eV and atom and averaged over about 0.1 eV, is highest (0.78) at +0.85 eV. Within 1.5 eV of the Fermi level it is lowest (0.001) at the Fermi level.", "The remaining notes are on the crystal's structure and ground state.", "The ground state's bands, in r²SCAN, touch or overlap only slightly, and that functional can close a real gap."]}, "run_times": {"this_property": ["Our DFT code, r²SCAN single point with density of states (10 atoms, 8×8×8 k-mesh, 18×18×18 k-mesh for the density of states): 2.1 min on 16 vCPUs (Intel Xeon)."]}}